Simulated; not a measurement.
{"formula": "Zr5GaSn3", "space_group": "P6_3/mcm", "property": "vacancy", "of": {"defect": "Ga vacancy", "charge": 0}, "method": {"name": "r²SCAN supercell, relaxed in a fixed cell", "program": "dft", "known_error": "In 25 pure metals the vacancy's energy was 0.3 eV from the measured one on average and up to 1.1 eV off; no alloy or metallic compound was checked, and of magnetic compounds only two oxides, whose O vacancies were 0.3 and 0.9 eV too high."}, "notes": ["It is in a supercell of 54 atoms that repeats every 10.5 Å.", "In the compound the chemical potential of Ga is at most its element's, and wherever it is lower, the vacancy costs less by as much.", "The values leave out spin–orbit coupling."], "values": {"formation_energy_with_its_atom_put_in_its_element_eV": 1.68, "the_same_with_no_atom_moved_eV": 1.76, "element_as": "α-Ga (space group Cmce)", "change_of_net_moment_muB": 0.0}, "structure": {"cell": {"a": 8.697, "c": 5.892}, "sites": [["Zr", "4d", "1/3", "2/3", 0], ["Zr", "6g", 0.2647, 0, 0.25], ["Ga", "2b", 0, 0, 0], ["Sn", "6g", 0.6111, 0, 0.25]], "relaxed_in": "r²SCAN", "starting_structure": "a measured one from the Crystallography Open Database"}, "ground_state": {"method": "r²SCAN", "program": "dft", "energy_above_hull_meV_per_atom": 0, "magnetic_order": "none"}, "notes_on_the_results": {"notes": ["Relaxing moves the nearest atoms: 6 Zr by 0.07 Å inwards; 2 Ga by 0.06 Å outwards.", "A learned potential (PET-OMat) gave DFT its first guess, and found no other low minimum by pushing the atoms around this vacancy."]}, "run_times": {"this_property": ["The learned potential PET-OMat, relaxations of a supercell with a vacancy (53 atoms, 1 defect position): 27 s on 16 vCPUs (AMD EPYC).", "r²SCAN relaxation in a fixed cell, 2 runs (3×3×3 k-mesh): 33 s (54 atoms, 4 steps) and 34 s (53 atoms, 5 steps) on 16 vCPUs (Intel Xeon).", "r²SCAN single point, 5 runs: from 20 s (53 atoms, 3×3×3 k-mesh) to 86 s (53 atoms, 128 k-points) on 16 vCPUs (Intel Xeon), summing to 4.0 min.", "r²SCAN single point (18 atoms, 81 k-points): 21 s on 4 vCPUs (Intel Xeon).", "Together these used 90 vCPU-minutes.", "Its runs, timed or not, include those on the perfect crystal, but not any shared ones behind its element's energy."]}}